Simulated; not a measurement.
{"formula": "Na4Sr3As4", "space_group": "Immm", "property": "spin–orbit splittings at the band edges", "method": {"name": "r²SCAN with spin–orbit coupling", "program": "dft", "known_error": "In our tests on 11 semiconductors with no atom heavier than tellurium, r²SCAN's split-off energies were typically 5% under the measured ones (in Carrier and Wei, arXiv:cond-mat/0403409), while its gaps are usually too narrow, and its spin splittings have had only one test against measurement (Sakano et al., arXiv:1205.3005)."}, "notes": ["The bands, and so the gap, were made self-consistent with spin–orbit coupling, with no atom moved.", "The crystal has an inversion, which with time reversal keeps every level twofold, so no band's spins are split.", "Coordinates of k are in the reciprocal axes of the conventional cell."], "caution": "The crystal's structure or ground state is in some doubt; see the notes after the results.", "values": {"r²SCAN_gap_without_the_coupling_eV": 0.14, "r²SCAN_gap_with_the_coupling_eV": 0.12, "valence_top_at": "zone-boundary point k = (0, 0, 1)", "conduction_bottom_at": "near k = (0, 0.48, 0.02)", "valence_spin_splitting_meV": 0, "valence_spin_splitting_coefficient_α_eV_Å": 0, "conduction_spin_splitting_meV": 0, "conduction_spin_splitting_coefficient_α_eV_Å": 0}, "structure": {"cell": {"a": 4.748, "b": 7.586, "c": 15.565}, "sites": [["Na", "8l", 0, 0.2997, 0.3242], ["Sr", "2a", 0, 0, 0], ["Sr", "4j", 0.5, 0, 0.3756], ["As", "4h", 0, 0.167, 0.5], ["As", "4i", 0, 0, 0.2085]], "relaxed_in": "r²SCAN+rVV10", "starting_structure": "a calculated one from the Alexandria database"}, "ground_state": {"method": "r²SCAN+rVV10", "program": "dft", "energy_above_hull_meV_per_atom": 61, "magnetic_order": "none"}, "notes_on_the_results": {"notes": ["Without the coupling, neither edge is a threefold level that lies clear of the other bands, so no split-off energy is given.", "The remaining notes are on the crystal's structure and ground state.", "In r²SCAN+rVV10, a gap as narrow as this crystal's is often half the real one, or less."]}, "run_times": {"this_property": ["r²SCAN single point, 2 runs (11 atoms): 9 s (45 k-points) and 16 s (135 k-points) on 4 vCPUs (Intel Xeon).", "r²SCAN single point with band energies (11 atoms, 80 k-points, bands at 98 k-points): 14 s on 16 vCPUs (Intel Xeon).", "r²SCAN single point with band energies (11 atoms, 80 k-points, bands at 13 k-points): 26 s on 4 vCPUs (Intel Xeon).", "r²SCAN+SOC single point with band energies (11 atoms, 72 k-points, with a search for the band edges over many further k-points): 28 s on 16 vCPUs (Intel Xeon).", "Together these used 15 vCPU-minutes."]}}